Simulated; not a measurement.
{"formula": "Al2Se3", "space_group": "Cc", "property": "lattice thermal conductivity", "of": {"temperature_K": 600}, "method": {"name": "the phonons' Boltzmann equation with three-phonon, four-phonon and isotope scattering, and wave-like tunnelling between branches, on forces from r²SCAN+rVV10", "program": "The DFT code, phono3py 4.13 and FourPhonon 1.3, with our own scripts for the force constants", "known_error": "In our test of r²SCAN near 300 K on 44 crystals that are bonded in three dimensions, it lay typically 13% above single crystals' measured values and 50% above polycrystals', and one in ten was off by a factor of 2."}, "notes": ["The conductivity is a mean over directions, for the perfect lattice as it is at 0 K, whether or not that survives to this temperature.", "The force constants were fitted to the forces in 142 randomly displaced supercells, with Born charges found by perturbation theory with r²SCAN.", "The strongest bonds set the cubic forces' share, which says little of a loosely held atom.", "The carriers' medians are weighted by the heat that each mode carries, and that of the free path needn't be the product of the other two. These medians follow whichever modes still carry the heat, so more scattering can raise them.", "Branches are counted from the lowest at each wavevector.", "The phonons' mesh has 810 wavevectors, and a listed mode's share of the heat is that of all its equivalent wavevectors together. The modes nearest Γ also stand for the longer waves that the mesh misses, so their shares, and those of the lowest frequencies, depend on the mesh. The four-phonon rates are sampled at random, so the lifetime and share of a mode that is scattered mostly that way can be far off.", "Tunnelling between branches is in the conductivity, and is left out of the shares of the heat and of the medians.", "An element's sites are numbered in the order in which the structure lists them.", "Wavevectors q are in the reciprocal axes of the conventional cell.", "The remaining notes are on the crystal's structure and ground state.", "A crystal with this formula and space group has been made, but this one began from another, predicted structure, and needn't have the same arrangement of atoms.", "The gap in r²SCAN+rVV10 is typically 20 to 30% too narrow, by our tests."], "caution": "The crystal's structure or ground state is in some doubt; see the notes after the results.", "structure": {"cell": {"a": 6.68, "b": 11.725, "c": 6.656, "beta": 108.64}, "sites": [["Al", "4a", 0, 0.0847, 0], ["Al", "4a", 0.0314, 0.2525, 0.5026], ["Se", "4a", 0.1352, 0.4152, 0.3644], ["Se", "4a", 0.1457, 0.2542, 0.8877], ["Se", "4a", 0.1586, 0.0792, 0.3837]], "relaxed_in": "r²SCAN+rVV10", "starting_structure": "a calculated one from the Alexandria database"}, "values": {"conductivity_W_per_m_K": 3.3, "conductivity_by_axis_W_per_m_K": {"a": 3.5, "b": 2.9, "c": 3.7}, "principal_conductivities_W_per_m_K": [2.9, 3.1, 3.8], "isotopically_pure_conductivity_W_per_m_K": 3.3, "conductivity_in_100_nm_grains_W_per_m_K": 2.3, "conductivity_by_axis_within_one_100_nm_grain_W_per_m_K": {"a": 2.4, "b": 2.0, "c": 2.6}, "frequency_below_which_heat_is_carried_in_100_nm_grains_cm-1": {"50%": 50, "90%": 120}, "percent_of_heat_by_the_lowest_three_branches_in_100_nm_grains": 71, "lattice_thermal_diffusivity_mm2_per_s": 2.0, "isochoric_heat_capacity_MJ_per_m3_K": 1.63, "heat_carriers": {"median_free_path_nm": 42, "median_speed_km_per_s": 2.2, "median_lifetime_ps": 16, "percent_of_heat_capacity_that_carries_half_the_heat": 1.1}, "frequency_below_which_heat_is_carried_cm-1": {"50%": 42, "90%": 103}, "percent_of_heat_by_frequency_cm-1": {"0 to 20": 13, "20 to 40": 34, "40 to 60": 30, "60 to 80": 7, "80 to 100": 6, "100 to 120": 4, "120 to 140": 3, "over 140": 3}, "percent_of_heat_by_branch": {"1": 34, "2": 27, "3": 19, "4": 2, "5": 2, "6": 3, "7 to 30": 14}, "modes_that_carry_the_most_heat": [{"branch": 1, "at": "q = (0, 1/5, 1/9)", "equivalent_wavevectors": 4, "frequency_cm-1": 18, "speed_km_per_s": 2.7, "lifetime_ps": 62, "percent_of_heat": 1.9}, {"branch": 3, "at": "q = (0, 1/5, 1/9)", "equivalent_wavevectors": 4, "frequency_cm-1": 34, "speed_km_per_s": 4.1, "lifetime_ps": 23, "percent_of_heat": 1.6}, {"branch": 3, "at": "q = (1/9, 1/5, 0)", "equivalent_wavevectors": 4, "frequency_cm-1": 32, "speed_km_per_s": 3.9, "lifetime_ps": 25, "percent_of_heat": 1.5}, {"branch": 1, "at": "q = (1/9, 1/5, 0)", "equivalent_wavevectors": 4, "frequency_cm-1": 18, "speed_km_per_s": 2.7, "lifetime_ps": 47, "percent_of_heat": 1.4}, {"branch": 3, "at": "q = (0, 0, 1/9)", "equivalent_wavevectors": 2, "frequency_cm-1": 29, "speed_km_per_s": 4.8, "lifetime_ps": 26, "percent_of_heat": 1.4}, {"branch": 3, "at": "q = (1/9, 0, −1/9)", "equivalent_wavevectors": 2, "frequency_cm-1": 27, "speed_km_per_s": 3.9, "lifetime_ps": 38, "percent_of_heat": 1.4}, {"branch": 3, "at": "q = (0, 1/5, 0)", "equivalent_wavevectors": 2, "frequency_cm-1": 23, "speed_km_per_s": 3.8, "lifetime_ps": 39, "percent_of_heat": 1.4}, {"branch": 3, "at": "q = (1/9, 0, 0)", "equivalent_wavevectors": 2, "frequency_cm-1": 26, "speed_km_per_s": 4.3, "lifetime_ps": 30, "percent_of_heat": 1.4}], "heat_capacity_weighted_anharmonic_linewidth_percent_of_frequency": 1.9, "cubic_forces_at_classical_thermal_displacements_percent_of_harmonic": 24, "four_phonon_percent_of_heat_carrying_phonons_scattering": 15, "tunnelling_percent_of_conductivity": 5}, "ground_state": {"method": "r²SCAN+rVV10", "program": "dft", "energy_above_hull_meV_per_atom": 5, "magnetic_order": "none"}, "notes_on_the_results": {"notes": ["The direction of the lowest principal value lies along b.", "The conductivity would be 21% higher without four-phonon scattering, and unchanged in the relaxation-time approximation.", "Our own correction for the longest sound waves, which phono3py's mesh samples poorly, gives 11% of the conductivity.", "The grains' walls are taken to scatter every phonon. The conductivity in grains includes 0.16 W/(m K) of tunnelling, which was calculated again with the walls' scattering added to the modes' widths. The values by axis within one grain include tunnelling.", "Tunnelling isn't calculated again for the mean values without four-phonon scattering and with one isotope of each element, but is held at 0.16 W/(m K).", "By the fitted force constants, the lowest optical mode at Γ is 65 cm⁻¹, moving the atoms mostly along a, with 85% of its kinetic energy on Se (47% on Se1 and 21% on Se3) and 15% on Al; and the lowest mode of the waves that double the cell, at q = (0, 0, 1/2), is 48 cm⁻¹, with 83% of its kinetic energy on Se (33% on Se1 and 26% on Se3) and 17% on Al. A mode can be low because its atoms are heavy, so these shares needn't show which atom is held most loosely.", "A separate calculation of its harmonic spectrum, by frozen waves, found no imaginary mode at its own wavevectors.", "The remaining notes are on the crystal's structure and ground state.", "The crystal lies 5 meV per atom above another structure of this formula, one built by analogy with a form of GaCrSe₃, in space group Pnma."]}, "run_times": {"this_property": ["Drawing of randomly displaced supercells: 1 s on 4 vCPUs (AMD EPYC).", "r²SCAN+rVV10 single point, 144 runs: from 5 s (30 atoms, 9 k-points) to 31 s (50 atoms, 6 k-points) on 16 vCPUs, summing to 33 min.", "r²SCAN+rVV10 single point, 2 runs (30 atoms, 2×2×2 k-mesh): 14 s each on 4 vCPUs (AMD EPYC).", "r²SCAN DFPT permittivity and Born charges with their ground state (10 atoms, 4×4×4 k-mesh, further k-points of its own for the field's response): 52 s on 16 vCPUs (Intel Xeon).", "phono3py and FourPhonon, phonon Boltzmann transport with three-phonon scattering and randomly sampled four-phonon processes, after a fit of force constants to given forces (10 atoms, 810 three-phonon q-points): 5.0 min on 16 vCPUs (Intel Xeon).", "Together these used 10 vCPU-hours."]}}